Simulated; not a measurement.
{"formula": "BaPtGe2", "space_group": "Cmcm", "property": "electric field gradients and quadrupole couplings", "method": {"name": "r²SCAN", "program": "dft", "known_error": "These runs use's own PAW data, which differ from the ground state's."}, "notes": ["The gradients are for atoms at rest. Vzz is the tensor's principal value of largest size. A coupling is the size of eQVzz/h, for the isotope's tabulated quadrupole moment Q (Stone, IAEA, INDC(NDS)-0833, 2021). A site's number counts its element's sites in the structure's order.", "Spin–orbit coupling is left out, which can move the gradients at and beside Pt. In our tests it moved some heavy elements' by next to nothing, and Bi's in Bi₂Se₃ by over half.", "We haven't compared a gradient at Pt with measurement, so the known error doesn't cover it."], "caution": "Some of these results are doubtful; see the notes after them.", "values": {"sites": {"Ba": {"Vzz_1e21_V_per_m2": 2.59, "asymmetry": 0.06, "isotope": "137Ba", "quadrupole_coupling_size_MHz": 14.8, "highest_NQR_line_MHz": 7.39}, "Pt": {"Vzz_1e21_V_per_m2": 8.89, "asymmetry": 0.72, "Vzz_axis": "along a"}, "Ge1": {"Vzz_1e21_V_per_m2": 8.05, "asymmetry": 0.46, "isotope": "73Ge", "quadrupole_coupling_size_MHz": 38.1, "highest_NQR_line_MHz": 6.25}, "Ge2": {"Vzz_1e21_V_per_m2": 7.78, "asymmetry": 0.82, "isotope": "73Ge", "quadrupole_coupling_size_MHz": 36.9, "highest_NQR_line_MHz": 5.8}}}, "structure": {"cell": {"a": 4.724, "b": 17.893, "c": 4.426}, "sites": [["Ba", "4c", 0, 0.1073, 0.25], ["Pt", "4c", 0, 0.3171, 0.25], ["Ge", "4c", 0, 0.4594, 0.25], ["Ge", "4c", 0, 0.7505, 0.25]], "relaxed_in": "r²SCAN", "starting_structure": "a calculated one from the Alexandria database"}, "ground_state": {"method": "r²SCAN", "program": "dft", "energy_above_hull_meV_per_atom": 39, "magnetic_order": "none"}, "notes_on_the_results": {"notes": ["By Löwdin's projections in the DFT code, Pt's d orbitals hold 8.95 electrons, and dxy + dx²−y² − (dxz + dyz)/2 − dz² is +0.04, with z along the axis of Vzz. These counts move charge from anions to cations, so they compare only between sites with like neighbours, and to about 0.03 electron. A positive imbalance makes Vzz more positive, but uneven p orbitals, which aren't counted, often outweigh it.", "The gradient at Pt is what is left of large parts that cancel.", "At Ba, Ge1 and Ge2, a coarser mesh of k-points may change the gradient by up to a quarter, or by 0.04 × 10²¹ V/m² where it is small.", "Where the asymmetry is near 1, Vzz's sign and axis say little."]}, "run_times": {"this_property": ["r²SCAN single point with electric field gradients (8 atoms, 2,160 k-points): 72 s on 4 vCPUs (Intel Xeon).", "r²SCAN single point with electric field gradients on a coarser k-mesh as a check (8 atoms, 1,024 k-points): 48 s on 4 vCPUs (Intel Xeon).", "r²SCAN single point (8 atoms, 448 k-points): 31 s on 4 vCPUs (AMD EPYC).", "Together these used 10 vCPU-minutes."]}}